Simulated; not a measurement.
{"formula": "BiTaO4", "space_group": "Pnna", "property": "a calculation that gave no result", "of": {"calculation": "a search for hops in a learned potential", "settings": {"ion": "O", "by": "interstitial"}}, "method": {"name": "a search for hops in a learned potential, for the crystal as relaxed in r²SCAN", "program": "UPET 0.3.1, and the DFT code"}, "notes": ["The remaining notes are on the crystal's structure and ground state.", "With spin–orbit coupling a gap in r²SCAN is usually too narrow, so it needn't be nearer the real one than the gap without."], "structure": {"cell": {"a": 5.66, "b": 11.801, "c": 4.985}, "sites": [["Bi", "4c", 0.25, 0, 0.2209], ["Ta", "4d", 0.6361, 0.25, 0.25], ["O", "8e", 0.0849, 0.0977, 0.9123], ["O", "8e", 0.1435, 0.6959, 0.0058]], "relaxed_in": "r²SCAN", "starting_structure": "a measured one from the Crystallography Open Database"}, "ground_state": {"method": "r²SCAN", "program": "dft", "energy_above_hull_meV_per_atom": 0, "magnetic_order": "none"}, "notes_on_the_results": {"notes": ["No barrier is given for interstitial O, since the search in the learned potential failed to reach the saddle of a hop that may decide the barrier, and a second search, in PET-OMat, gave no sound path either. So DFT had no sound path to calculate. The search ran in the learned potential PET-MAD, in a supercell of 48 atoms that repeats every 7.5 Å, with the crystal's lattice held. The interstitial and its saddles were then relaxed again in a cell of 288 atoms (16.0 Å), whose energies are given. The potential has no notion of charge. The interstitial can rest in several forms. Form A is at (0.35, 0.12, 0.63), with 1 Ta at 2.03 Å and 1 O at 1.47 Å. Form B, which is 0.14 eV higher, is at (0.19, 0.32, 0.08), with 1 Ta at 1.99 Å and 1 O at 1.48 Å. Form C, which is 0.20 eV higher, is at (0.44, 0.17, 0.61), with 2 Ta at 2.17 to 2.25 Å and 1 O at 1.48 Å. Form D, which is 0.47 eV higher, is at (0.22, 0.08, 0.74), with 1 Ta at 2.03 Å and 1 O at 1.48 Å. Form E, which is 0.60 eV higher, is a pair of O atoms 1.44 Å apart that share one O2 site. Form G, which is 1.05 eV higher, is at (0.18, 0.01, 0.54), with 1 Bi at 1.94 Å, 1 more Bi at 2.45 Å and 5 O at 2.50 to 2.87 Å. Form F is 0.72 eV higher. Energies are counted from the interstitial's lowest form. The interstitial's lowest hops are one from form A to form B, in which 2 atoms move together, by 1.10 and 1.05 Å, with its saddle at 0.18 eV; one from form B to form C, in which 2 atoms move together, by 1.05 and 0.80 Å, at 0.20 eV; one from form C to form E, in which the interstitial only turns in place, 2 atoms moving by 0.82 and 0.79 Å, at 0.68 eV in the smaller cell; one from form A to form E, of 0.82 Å, at 0.75 eV in the smaller cell; one from form G to form G, of 0.86 Å in the ab plane, at 1.10 eV. A saddle that is given only for the smaller cell couldn't be followed into the larger. Of 36 candidate hops, 11 were followed to a saddle, and 4 of those proved to be several hops in a row. As the potential relaxes them, without DFT, the hops that it followed to a saddle cross the crystal along a at 1.52 eV, which fails a check and may be far off. That figure doesn't count as a value. Halfway along, and roughly relaxed by the potential in the smaller cell, 2 hops whose saddles weren't reached lie at 0.69 eV and 0.98 eV. The search broke down there, so that is no result. Their bands had their highest images at 5.41 eV and 17.18 eV when given up, which is no result either. The search was then repeated with PET-OMat as the potential. As the potential relaxes them, without DFT, the hops that it followed to a saddle cross the crystal along a at 0.86 eV, which is at best an upper limit. That figure doesn't count as a value. Halfway along, and roughly relaxed by the potential in the smaller cell, one hop whose saddle wasn't reached lies at 0.55 eV. The search broke down there, so that is no result. Its band had its highest image at 5.37 eV when given up, which is no result either. Every barrier, place, length and energy here, but the perfect crystal's, comes from structures that the learned potential relaxed and DFT didn't. Fixed settings of the search for hops, unless a run says otherwise: BFGS relaxes the defect's forms to 0.015 eV/Å or for 150 steps, whichever comes first. A band starts with 5 to 9 images between its ends, and has springs of 1 eV/Å² and the improved tangent. FIRE moves it to 0.3 eV/Å or for 25 steps, and then, with its top image climbing and looser limits for the others, to 0.04 eV/Å or for 80 steps. A band that passes a resting place is split there. A top image that hasn't settled is then moved on its own, by BFGS. A hop is given up if its ends relax to other places, if over 0.12 eV/Å is left on its top image, or if an atom jumps over 2.2 Å between images. In a larger cell BFGS relaxes each form and saddle to 0.01 eV/Å or for 110 steps, with a saddle kept from moving along its band. Any band still running 120 minutes into the search is stopped, and so is any relaxation at 180 minutes. Within one search, any second potential only recalculates the energies, with no atom moved, and its figures aren't given here.", "The remaining notes are on the crystal's structure and ground state.", "Without spin–orbit coupling, a wide gap in r²SCAN of an oxide of Bi is typically within about 10% of the measured edge of absorption."]}, "run_times": {"this_calculation": ["The learned potential PET-MAD, relaxations and nudged elastic bands for an interstitial's hops (49 atoms, at least 11 paths, minima and saddles relaxed again with 289 atoms): 1.7 h on 16 vCPUs (AMD EPYC).", "The learned potential PET-OMat, relaxations and nudged elastic bands for an interstitial's hops (49 atoms, at least 12 paths, minima and saddles relaxed again with 289 atoms): 36 min on 16 vCPUs (AMD EPYC).", "Together these used 37 vCPU-hours."]}}